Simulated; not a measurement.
{"formula": "K2RhOs3O12", "space_group": "R-3m", "property": "Mössbauer parameters", "of": {"nucleus": "189Os"}, "method": {"name": "r²SCAN", "program": "dft", "known_error": "These runs use the DFT code's usual PAW data, as the ground state did."}, "notes": ["The parameters are for atoms at rest. Velocities are for the γ ray of 36.2 keV. The coupling is eQVzz, for the ground level's tabulated quadrupole moment Q of +860 mb (Stone, IAEA, INDC(NDS)-0833, 2021).", "The hyperfine field rests on the calculated magnetic order, leaves out its orbital and dipolar parts, which can be as large, and isn't given as a value. It has hardly been tested at this nucleus, and may be several times off.", "The isomer shift is against a source of ¹⁸⁹Ir, from the density at the nucleus by a straight line that is fitted to the measured shifts of 5 sites. So few sites, none of them in an alloy, make the known error itself unsure, and three of them are complex ions, which we calculated in salts of our own choice. We haven't compared this nucleus's calculated couplings with measured ones.", "Spin–orbit coupling is left out, which can move the gradients at and beside Os. In our tests it moved some heavy elements' by next to nothing, and Bi's in Bi₂Se₃ by over half.", "The gradients are those of the magnetic state, whose order, uneven filling of the orbitals or slight distortion can give a site a gradient or an asymmetry that the structure's symmetry forbids.", "The gradient at Os depends on how its open d shell is filled, which spin–orbit coupling, left out here, can change. In our tests on four salts of Fe with nearly degenerate d orbitals, the splittings were mostly 1.6 to 3 times too large.", "Where the asymmetry is near 1, the signs and Vzz's axis say little.", "A range runs over a site's atoms, which the magnetic state makes differ.", "The remaining notes are on the crystal's structure and ground state.", "Without a U, r²SCAN can turn an insulating oxide or halide with moments into a metal.", "r²SCAN can give a metal moments that are too large, or that the real one lacks, and can choose the wrong order."], "caution": "The crystal's structure or ground state is in some doubt; see the notes after the results.", "values": {"sites": {"Os": {"isomer_shift_mm_per_s": {"from": -0.98, "to": -0.96}, "quadrupole_coupling_mm_per_s": {"from": 11.16, "to": 12.7}, "Vzz_1e21_V_per_m2": {"from": 15.7, "to": 17.8}, "asymmetry": {"from": 0.88, "to": 0.92}, "Vzz_axis": "at right angles to c", "contact_hyperfine_field_T": null}}}, "structure": {"cell": {"a": 7.191, "c": 17.145}, "sites": [["K", "6c", 0, 0, 0.3743], ["Rh", "3a", 0, 0, 0], ["Os", "9d", 0.5, 0, 0.5], ["O", "18h", 0.1271, 0.8729, 0.1862], ["O", "18h", 0.134, 0.866, 0.9376]], "relaxed_in": "r²SCAN", "starting_structure": "a calculated one from the Alexandria database"}, "ground_state": {"method": "r²SCAN", "program": "dft", "energy_above_hull_meV_per_atom": 52, "magnetic_order": "antiferromagnetic", "kind_of_order_is_decided_in_this_method": false}, "notes_on_the_results": {"notes": ["At Os the calculation gives a contact hyperfine field of size 0.0 to 19.7 T.", "By Löwdin's projections in the DFT code, Os's d orbitals hold 5.62 electrons, and dxy + dx²−y² − (dxz + dyz)/2 − dz² is +0.03, with z along the axis of Vzz. These counts move charge from anions to cations, so they compare only between sites with like neighbours, and to about 0.03 electron. A positive imbalance makes Vzz more positive, but uneven p orbitals, which aren't counted, often outweigh it.", "The remaining notes are on the crystal's structure and ground state.", "The magnetic order is undecided, since the lowest states are too close to rank with confidence."]}, "run_times": {"this_property": ["r²SCAN single point with electric field gradients (36 atoms, 200 k-points, spin-polarised): 2.2 min on 16 vCPUs (Intel Xeon).", "r²SCAN single point with electric field gradients on a coarser k-mesh as a check (36 atoms, 96 k-points, spin-polarised): 4.1 min on 16 vCPUs (Intel Xeon).", "r²SCAN single point (36 atoms, 216 k-points, spin-polarised): 6.7 min on 16 vCPUs (Intel Xeon).", "Together these used 3.5 vCPU-hours."]}}